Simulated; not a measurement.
{"formula": "MgAg3Zn3", "space_group": "P6_3/m", "property": "plasma frequency and Fermi velocity", "method": {"name": "r²SCAN", "program": "The DFT code and BoltzTraP2 26.3.1", "known_error": "In our tests on 28 metals, its plasma frequencies missed the measured ones by 13% in the median and were mostly too high, most of all in the magnets Fe and FeSn, at 1.7 and 2.6 times the measured."}, "notes": ["BoltzTraP2 interpolated the bands from 2058 irreducible k-points. The sums over the Fermi surface are at 300 K, without spin–orbit coupling. The plasma frequency is Drude's, unscreened. All electrons are taken to have one mean free path λ, which isn't calculated. Correlations that make electrons heavier are left out."], "values": {"plasma_frequency_eV": 6.9, "rms_fermi_velocity_1e5_m_per_s": 10.7, "resistivity_times_mean_free_path_1e-16_ohm_m2": 11.6, "lowest_plasma_frequency_eV": 6.18, "highest_plasma_frequency_eV": 8.16, "resistivity_times_mean_free_path_along_best_axis_1e-16_ohm_m2": 8.76, "resistivity_times_mean_free_path_along_worst_axis_1e-16_ohm_m2": 13.8}, "structure": {"cell": {"a": 7.537, "c": 4.538}, "sites": [["Mg", "2c", "1/3", "2/3", 0.25], ["Ag", "6h", 0.4568, 0.0891, 0.25], ["Zn", "6h", 0.0355, 0.8093, 0.25]], "relaxed_in": "r²SCAN", "starting_structure": "a calculated one from the Alexandria database"}, "ground_state": {"method": "r²SCAN", "program": "dft", "energy_above_hull_meV_per_atom": 18, "magnetic_order": "none"}, "notes_on_the_results": {"notes": ["The plasma frequency is 6.18 eV in the ab plane and 8.16 along c, with a root mean square of 6.90. On their own k-mesh, these sums have 0.25 states per eV and atom at the Fermi level.", "The resistivity times λ is 13.8 × 10⁻¹⁶ Ω m² in the ab plane and 8.76 along c, with a harmonic mean of 11.6."]}, "run_times": {"this_property": ["r²SCAN single point with band energies, 11 runs (14 atoms, 243 k-points): from 12 s (bands at 48 k-points) to 36 s (bands at 735 k-points) on 16 vCPUs (AMD EPYC), summing to 5.0 min.", "BoltzTraP2, band interpolation and Boltzmann transport, 5 runs (14 atoms, 8 bands): from 13 s (48 irreducible k-points) to 34 s (2,058 irreducible k-points) on 4 vCPUs (Intel Xeon), summing to 97 s.", "Together these used 86 vCPU-minutes."]}}